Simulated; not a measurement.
{"formula": "Sb2S3", "space_group": "Pnma", "property": "sound and Debye temperature", "units": {"Debye temperature": "K", "longitudinal speed of sound": "km/s", "transverse speed of sound": "km/s"}, "notes": ["The starting structure is a measured one from the Crystallography Open Database, with 20 atoms in the primitive cell.", "A method without structure_from relaxed the crystal itself. Its time sums all of its runs on this crystal, with any search of magnetic orders. A method with structure_from starts from that ground state, whose runs its time leaves out, and so does one with relaxed_again_from, which then relaxes the crystal by its own method. Runs on elements and free atoms, which many crystals share, are mostly left out too. Machines differ, so like runs' times can differ severalfold. K-points are counted before symmetry."], "calculated": {"the local density approximation": [{"method": "LDA, from the elastic constants", "program": "our DFT code", "structure_from": "LDA", "calculation": "Christoffel's equation for sound", "notes": ["LDA has no long-range dispersion forces, so any speed that rests on contacts between neutral layers, chains or molecules is unsure."], "values": {"longitudinal speed of sound": 3.63, "transverse speed of sound": 2.05, "Debye temperature": 233}, "vCPU_hours": 2.2, "longest_run": "Our DFT code, LDA relaxation in a fixed cell for the elastic constants (20 atoms, 40 k-points, 7 steps): 3.2 min on 16 vCPUs (Intel Xeon)"}], "GGAs": [{"method": "AM05, from the elastic constants", "program": "VASP 6.6.1", "structure_from": "AM05", "calculation": "Christoffel's equation for sound", "notes": ["AM05 has no long-range dispersion forces, so any speed that rests on contacts between neutral layers, chains or molecules is unsure."], "values": {"longitudinal speed of sound": 2.87, "transverse speed of sound": 1.69, "Debye temperature": 177}}, {"method": "PBE, from the elastic constants", "program": "our DFT code", "structure_from": "PBE", "calculation": "Christoffel's equation for sound", "notes": ["PBE has no long-range dispersion forces, so any speed that rests on contacts between neutral layers, chains or molecules is unsure."], "values": {"longitudinal speed of sound": 2.52, "transverse speed of sound": 1.4, "Debye temperature": 132}, "vCPU_hours": 1.7, "longest_run": "Our DFT code, PBE relaxation in a fixed cell for the elastic constants (20 atoms, 40 k-points, 6 steps): 2.7 min on 16 vCPUs (Intel Xeon)"}, {"method": "PBEsol, from the elastic constants", "program": "our DFT code", "structure_from": "PBEsol", "calculation": "Christoffel's equation for sound", "notes": ["PBEsol has no long-range dispersion forces, so any speed that rests on contacts between neutral layers, chains or molecules is unsure."], "values": {"longitudinal speed of sound": 3.35, "transverse speed of sound": 1.92, "Debye temperature": 214}, "vCPU_hours": 1.4, "longest_run": "Our DFT code, PBEsol relaxation in a fixed cell for the elastic constants (20 atoms, 40 k-points, 7 steps): 96 s on 16 vCPUs (Intel Xeon)"}], "GGAs with dispersion forces": [{"method": "BEEF-vdW, from the elastic constants", "program": "VASP 6.6.1", "structure_from": "BEEF-vdW", "calculation": "Christoffel's equation for sound", "values": {"longitudinal speed of sound": 2.7, "transverse speed of sound": 1.54, "Debye temperature": 154}}, {"method": "optB86b-vdW, from the elastic constants", "program": "VASP 6.6.1", "structure_from": "optB86b-vdW", "calculation": "Christoffel's equation for sound", "values": {"longitudinal speed of sound": 3.41, "transverse speed of sound": 1.93, "Debye temperature": 213}}, {"method": "optB88-vdW, from the elastic constants", "program": "VASP 6.6.1", "structure_from": "optB88-vdW", "calculation": "Christoffel's equation for sound", "values": {"longitudinal speed of sound": 3.3, "transverse speed of sound": 1.83, "Debye temperature": 199}}, {"method": "PBE+D3, from the elastic constants", "program": "our DFT code", "structure_from": "PBE+D3", "calculation": "Christoffel's equation for sound", "values": {"longitudinal speed of sound": 3.53, "transverse speed of sound": 2.02, "Debye temperature": 227}, "vCPU_hours": 0.8, "longest_run": "Our DFT code, PBE+D3 relaxation in a fixed cell for the elastic constants (20 atoms, 40 k-points, 6 steps): 35 s on 16 vCPUs (Intel Xeon)"}, {"method": "rev-vdW-DF2, from the elastic constants", "program": "VASP 6.6.1", "structure_from": "rev-vdW-DF2", "calculation": "Christoffel's equation for sound", "values": {"longitudinal speed of sound": 3.37, "transverse speed of sound": 1.9, "Debye temperature": 209}}, {"method": "revPBE+D3, from the elastic constants", "program": "our DFT code", "structure_from": "revPBE+D3", "calculation": "Christoffel's equation for sound", "values": {"longitudinal speed of sound": 3.81, "transverse speed of sound": 2.21, "Debye temperature": 255}, "vCPU_hours": 1.3, "longest_run": "Our DFT code, revPBE+D3 relaxation in a fixed cell for the elastic constants (20 atoms, 40 k-points, 7 steps): 68 s on 16 vCPUs (Intel Xeon)"}, {"method": "rVV10, from the elastic constants", "program": "VASP 6.6.1", "structure_from": "rVV10", "calculation": "Christoffel's equation for sound", "values": {"longitudinal speed of sound": 3.37, "transverse speed of sound": 1.8, "Debye temperature": 196}}, {"method": "vdW-DF-cx, from the elastic constants", "program": "VASP 6.6.1", "structure_from": "vdW-DF-cx", "calculation": "Christoffel's equation for sound", "values": {"longitudinal speed of sound": 3.53, "transverse speed of sound": 2.02, "Debye temperature": 226}}, {"method": "vdW-DF3-opt2, from the elastic constants", "program": "VASP 6.6.1", "structure_from": "vdW-DF3-opt2", "calculation": "Christoffel's equation for sound", "values": {"longitudinal speed of sound": 3.45, "transverse speed of sound": 1.94, "Debye temperature": 216}}], "meta-GGAs": [{"method": "MS2, from the elastic constants", "program": "VASP 6.6.1", "structure_from": "MS2", "calculation": "Christoffel's equation for sound", "notes": ["MS2 has no long-range dispersion forces, so any speed that rests on contacts between neutral layers, chains or molecules is unsure."], "values": {"longitudinal speed of sound": 3.19, "transverse speed of sound": 1.9, "Debye temperature": 203}}, {"method": "OFR2, from the elastic constants", "program": "VASP 6.6.1", "structure_from": "OFR2", "calculation": "Christoffel's equation for sound", "notes": ["OFR2 has no long-range dispersion forces, so any speed that rests on contacts between neutral layers, chains or molecules is unsure."], "values": {"longitudinal speed of sound": 3.12, "transverse speed of sound": 1.8, "Debye temperature": 194}}, {"method": "r²SCAN+D3, from the elastic constants", "program": "our DFT code", "structure_from": "r²SCAN+D3", "calculation": "Christoffel's equation for sound", "values": {"longitudinal speed of sound": 3.32, "transverse speed of sound": 1.92, "Debye temperature": 209}, "vCPU_hours": 4.0, "longest_run": "Our DFT code, r²SCAN+D3 relaxation in a fixed cell for the elastic constants (20 atoms, 40 k-points, 6 steps): 3.9 min on 16 vCPUs (Intel Xeon)"}, {"method": "r²SCAN+D4, from the elastic constants", "program": "our DFT code", "structure_from": "r²SCAN+D4", "calculation": "Christoffel's equation for sound", "values": {"longitudinal speed of sound": 3.26, "transverse speed of sound": 1.88, "Debye temperature": 203}, "vCPU_hours": 2.8, "longest_run": "Our DFT code, r²SCAN+D4 relaxation in a fixed cell for the elastic constants (20 atoms, 40 k-points, 7 steps): 5.2 min on 16 vCPUs (Intel Xeon)"}, {"method": "r²SCAN+rVV10, from the elastic constants", "program": "our DFT code", "structure_from": "r²SCAN+rVV10", "calculation": "Christoffel's equation for sound", "values": {"longitudinal speed of sound": 3.34, "transverse speed of sound": 1.92, "Debye temperature": 209}, "vCPU_hours": 3.5, "longest_run": "Our DFT code, r²SCAN+rVV10 relaxation in a fixed cell for the elastic constants (20 atoms, 40 k-points, 7 steps): 3.5 min on 16 vCPUs (Intel Xeon)"}, {"method": "r²SCAN, from the elastic constants", "program": "our DFT code", "structure_from": "r²SCAN", "calculation": "Christoffel's equation for sound", "notes": ["r²SCAN has no long-range dispersion forces, so any speed that rests on contacts between neutral layers, chains or molecules is unsure."], "values": {"longitudinal speed of sound": 2.96, "transverse speed of sound": 1.73, "Debye temperature": 180}, "vCPU_hours": 2.2, "longest_run": "Our DFT code, r²SCAN relaxation in a fixed cell for the elastic constants (20 atoms, 40 k-points, 6 steps): 2.1 min on 16 vCPUs (Intel Xeon)"}, {"method": "r²SCAN, from the elastic constants", "program": "VASP 6.6.1", "structure_from": "r²SCAN", "calculation": "Christoffel's equation for sound", "notes": ["r²SCAN has no long-range dispersion forces, so any speed that rests on contacts between neutral layers, chains or molecules is unsure."], "values": {"longitudinal speed of sound": 3.01, "transverse speed of sound": 1.73, "Debye temperature": 180}}, {"method": "SCAN, from the elastic constants", "program": "VASP 6.6.1", "structure_from": "SCAN", "calculation": "Christoffel's equation for sound", "notes": ["SCAN has no long-range dispersion forces, so any speed that rests on contacts between neutral layers, chains or molecules is unsure."], "values": {"longitudinal speed of sound": 3.14, "transverse speed of sound": 1.64, "Debye temperature": 176}}], "hybrid functionals": [{"method": "HSE06+D3, from the polycrystal's moduli", "program": "our DFT code", "structure_from": "HSE06+D3", "calculation": "small strains in HSE06", "notes": ["Our DFT code strained the relaxed crystal in HSE06+D3. Its stresses are corrected for a coarse k-mesh by runs of r²SCAN+rVV10."], "values": {"Debye temperature": 250}, "vCPU_hours": 19, "longest_run": "Our DFT code, HSE06+D3 relaxation in a fixed cell for the elastic constants (20 atoms, 12 k-points, 6 steps): 19 min on 16 vCPUs (Intel Xeon)"}, {"method": "HSEsol, from the polycrystal's moduli", "program": "our DFT code", "structure_from": "HSEsol", "calculation": "small strains in a hybrid", "notes": ["Our DFT code strained the relaxed crystal in HSEsol. Its stresses are corrected for a coarse k-mesh by runs of r²SCAN."], "values": {"Debye temperature": 218}, "vCPU_hours": 21, "longest_run": "Our DFT code, HSEsol relaxation in a fixed cell for the elastic constants (20 atoms, 12 k-points, 8 steps): 18 min on 16 vCPUs (AMD EPYC)"}, {"method": "PBE0, from the polycrystal's moduli", "program": "our DFT code", "structure_from": "PBE0", "calculation": "small strains in a hybrid", "notes": ["Our DFT code strained the relaxed crystal in PBE0. Its stresses are corrected for a coarse k-mesh by runs of r²SCAN."], "values": {"Debye temperature": 181}, "vCPU_hours": 25, "longest_run": "Our DFT code, PBE0 relaxation in a fixed cell for the elastic constants (20 atoms, 12 k-points, 7 steps): 18 min on 16 vCPUs (AMD EPYC)"}, {"method": "r²SCAN0, from the polycrystal's moduli", "program": "our DFT code", "structure_from": "r²SCAN0", "calculation": "small strains in a hybrid", "notes": ["Our DFT code strained the relaxed crystal in r²SCAN0. Its stresses are corrected for a coarse k-mesh by runs of r²SCAN."], "values": {"Debye temperature": 192}, "vCPU_hours": 26, "longest_run": "Our DFT code, r²SCAN0 relaxation in a fixed cell for the elastic constants (20 atoms, 12 k-points, 7 steps): 21 min on 16 vCPUs (AMD EPYC)"}, {"method": "r²SCANh, from the polycrystal's moduli", "program": "our DFT code", "structure_from": "r²SCANh", "calculation": "small strains in a hybrid", "notes": ["Our DFT code strained the relaxed crystal in r²SCANh. Its stresses are corrected for a coarse k-mesh by runs of r²SCAN."], "values": {"Debye temperature": 195}, "vCPU_hours": 17, "longest_run": "Our DFT code, r²SCANh relaxation in a fixed cell for the elastic constants (20 atoms, 12 k-points, 5 steps): 14 min on 16 vCPUs (AMD EPYC)"}]}, "without_a_value": [{"methods": ["Christoffel's equation for sound, on RPBE in our DFT code", "Christoffel's equation for sound, on revPBE in our DFT code"], "why": "It ran, and gave no value of this that we count. Its report says: No moduli are given, since the strain ε₆ costs too little to tell whether the crystal is mechanically stable."}, {"methods": ["Christoffel's equation for sound, on BLYP in our DFT code", "small strains in a hybrid, on B3LYP in our DFT code"], "why": "It ran, and gave no value of this that we count. Its report says: The crystal is mechanically unstable, and has no moduli: the strain ε₆ lowers its energy. That strain's stiffness is so near zero that a small error could reverse this."}, {"methods": ["Christoffel's equation for sound, on vdW-DF2 in VASP"], "why": "It ran, and gave no value of this that we count. Its report says: Hill's mean would give a bulk modulus of 19.9 GPa and a shear modulus of 6.1 GPa. Those may be far off, and don't count as results, since the strain ε₆ costs too little to tell whether the crystal is mechanically stable."}, {"methods": ["Christoffel's equation for sound, on LAK in VASP"], "why": "It ran, and gave no value of this that we count. Its report says: Sound, from the elastic constants by VASP's LAK: not settled. Two cells with opposite strains lie on average 0.13 meV per atom lower than they would if their stress were linear in the strain, so the stresses give no reliable elastic constants. That happens where the atoms are about to shift off their places, and any strain of that kind tips them."}]}